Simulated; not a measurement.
{"formula": "Ta4Nb4Au", "space_group": "I4/mmm", "property": "optical response and colour of a metal", "method": {"name": "r²SCAN", "program": "dft", "known_error": "In our tests on 21 metals, its reflectance near 633 nm missed the measured one by 4 percentage points in the median, but by 19 to 28 in copper, TiN and AuAl₂, and in an earlier test by 38 in VN."}, "notes": ["The spectrum is that of independent particles, without local fields or spin–orbit coupling. The free electrons' damping isn't calculated, but taken as 0.1 eV. The transitions between bands are smeared by 0.1 eV, and their lifetimes, which would smooth peaks and dips, are left out.", "A reflectance is a flat surface's at normal incidence, and the colour is that of its mirror reflection in daylight. They and ε are means over polarisations. The film is free-standing and has that mean ε, and the sunlight is AM1.5G. The sphere is far smaller than the wavelength, and a value for a range is a mean over photon energy.", "The lowest plasmon is taken as the first energy at which ε₁ rises through zero with an ε₂ under 2, or under 5 if that zero is sharp. The strongest peak of energy loss can lie far higher. Over 8 eV ε₁ often grazes zero, so the plasmon can be many eV wide, and another zero could have counted. Its energy hasn't been tested against measurement."], "values": {"unscreened_plasma_energy_of_free_electrons_eV": 4.82, "least_unscreened_plasma_energy_over_polarisations_eV": 4.31, "polarisation_of_plasmon_and_onset": "along c", "lowest_plasmon_eV": 20.87, "interband_onset_eV": null, "reflectance_percent": {"450 nm": 53, "550 nm": 59, "633 nm": 62, "650 nm": 63}, "permittivity_at_633_nm": {"ε1": -6.8, "ε2": 24}, "interband_ε2": {"0.5 eV": 113, "0.75 eV": 69, "1 eV": 53, "1.25 eV": 38, "1.5 eV": 31, "2 eV": 23, "3 eV": 17, "5 eV": 16}, "plasmonic_quality_−ε1/ε2_at_633_nm": 0.29, "colour_CIELAB": {"L*": 81, "a*": 1, "b*": 5, "C*": 5}, "sunlight_absorbed_by_an_opaque_piece_percent": 34, "daylight_through_a_10_nm_film_percent": 20, "width_of_hyperbolic_range_eV": 0.0, "absorption_of_a_small_sphere_in_water_um2_per_um3": {"400 to 700 nm": 13, "700 to 1350 nm": 3.7}, "mean_interband_ε2_from_800_to_2500_nm": 56}, "structure": {"cell": {"a": 9.701, "c": 3.421}, "sites": [["Ta", "8h", 0.3319, 0.3319, 0], ["Nb", "8i", 0.3315, 0, 0], ["Au", "2a", 0, 0, 0]], "relaxed_in": "r²SCAN", "starting_structure": "a guess, made by putting other elements into another crystal's structure, and relaxing or resizing it with learned potentials"}, "ground_state": {"method": "r²SCAN", "program": "dft", "energy_above_hull_meV_per_atom": 3, "magnetic_order": "none"}, "notes_on_the_results": {"notes": ["The free electrons' plasma energy is 4.82 eV (4.3 across c and 5.7 along c). The plasmon is given for light polarised along c, where the crystal conducts best. That polarisation's ε₁ first rises through zero at 2.56 eV, but with an ε₂ of 16 that is too damped to count as a plasmon. The lowest zero that is sharp, or has little loss, is the plasmon at 20.87 eV.", "For light polarised along c, the ε₂ of the transitions between bands is already over 1 at 0.3 eV, the lowest energy that is looked at, so no onset is given. A clear window, in which it stays under 1 just above the plasmon, is looked for only where the plasmon lies under 5 eV.", "At 633 nm, depending on the polarisation, it reflects 61% across c and 65% along c, a contrast of 5 points by the unrounded values.", "The absorption of a small sphere of it in water has no strong, clear peak between 0.5 and 5 eV, but rises to 33 μm² per μm³ by 5 eV. The sphere's plasmon needs ε₁ near −3.5 and a small ε₂.", "From 2.56 eV to 3.26 eV, ε₁ is negative for one polarisation and positive for another, and that is the widest of several such stretches. But to count as hyperbolic it has to be larger in size than ε₂ in both, and no such range is 0.05 eV wide. Within that stretch it comes nearest at 2.86 eV, where ε is −2.9 + 17i across c and 3.0 + 17i along c."]}, "run_times": {"this_property": ["r²SCAN single point with independent-particle optics (9 atoms, 375 k-points, 151 bands, k·p interpolation between the k-points): 95 s on 4 vCPUs (AMD EPYC)."]}}